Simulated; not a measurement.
{"formula": "RbPu4O12", "space_group": "C2/m", "property": "refractive index and optical absorption", "method": {"name": "r²SCAN by independent particles, moved to HSE06's gap, without excitons, local fields, phonons or spin–orbit coupling", "program": "dft", "known_error": "We have no test on magnets, and in our tests on 54 other crystals with direct gaps over 1.2 eV, it missed the refractive index measured below the gap by 3% on average."}, "notes": ["Spin–orbit coupling, which is left out, splits a partly filled f shell, and may change the gap and this spectrum markedly.", "The onsets share the error of HSE06's gap. We have no test on such magnets, and in our tests on four magnetic dioxides of actinides HSE06 missed the measured gap by 0.3 eV on average.", "The remaining notes are on the crystal's structure and ground state.", "A partly filled 5f shell has several states in r²SCAN, and a calculation can end in one that is up to 0.1 eV per atom above the lowest, with another gap and another ranking of the magnetic orders. An order of the 5f electrons can distort a crystal far more here than it really does: in our tests it strained a cubic one by 3.5%.", "r²SCAN puts the filled 5f levels of plutonium too high and the empty ones too low, so the real gap may be much wider than r²SCAN's, as it was by 1.5 to 2 eV in our tests of three dioxides.", "r²SCAN can choose the wrong magnetic order, or give one to a crystal that really has none."], "caution": "Some of these results are doubtful; see the notes after them.", "structure": {"cell": {"a": 8.427, "b": 11.804, "c": 7.32, "beta": 124.54}, "sites": [["Rb", "2a", 0, 0, 0], ["Pu", "2c", 0, 0, 0.5], ["Pu", "2d", 0, 0.5, 0.5], ["Pu", "4e", 0.25, 0.25, 0], ["O", "4g", 0, 0.2477, 0], ["O", "4i", 0.2793, 0, 0.4904], ["O", "8j", 0.1039, 0.1157, 0.7268], ["O", "8j", 0.1447, 0.3662, 0.7906]], "relaxed_in": "r²SCAN", "starting_structure": "a calculated one from the Alexandria database"}, "values": {"refractive_index_at_long_wavelengths": 2.36, "electronic_permittivity": 5.56, "refractive_index_at_589_nm": 2.3, "refractive_index_at_589_nm_by_polarisation": {"nearly perpendicular to the ab plane": 1.96, "along b": 1.94, "at 3° from a": 2.87}, "birefringence_at_long_wavelengths": 0.107, "birefringence_at_589_nm": 0.93, "abbe_number": null, "onset_of_direct_absorption_at_1_per_μm_eV": 1.57, "onset_above_band_gap_eV": 0.0, "onset_of_direct_absorption_at_10_per_μm_eV": 1.7, "direct_absorption_at_589_nm_per_μm": 4.8, "efficiency_of_an_ideal_solar_cell_0.5_μm_thick_by_direct_absorption_percent": 30.9}, "ground_state": {"method": "r²SCAN", "program": "dft", "energy_above_hull_meV_per_atom": 115, "magnetic_order": "ferromagnetic"}, "notes_on_the_results": {"notes": ["Every transition is moved up by 1.25 eV, which makes the least direct gap 1.56 eV, as in HSE06. That is also its band gap. The calculated cell is nearly 4 copies of a smaller one, whose bands it folds together, so the least direct gap here may be an indirect gap of that smaller cell.", "The transition across r²SCAN's least direct gap, at Γ in this cell's folded zone, is forbidden or nearly so: its Kane energy 2|p|²/m is under 0.01 eV. No transition at that point up to 3.0 eV higher has a mean Kane energy of 1 eV.", "Some polarisation reaches 1 per μm at 1.56 eV, and at 1.74 eV all of them do, a spread of 0.17 eV. The first polarisation lies at 48° from c and the last along a, 76° apart.", "Up to 9 eV, the mean ε₂, smoothed by 0.1 eV, has peaks of 2.7 at 1.8 eV, 3.2 at 2.5 eV, 4.5 at 6.4 eV and 4.3 at 7.6 eV.", "Light of 589 nm lies above the direct gap, so the index there is the real part of a complex one, which we haven't tested and which can change fast with the wavelength. The mean index doesn't rise from 656 nm to 486, where it is 2.50 and 2.25, so it has no Abbe number.", "Sunlight (AM1.5G) offers 26.7 mA/cm² above the band gap of 1.56 eV, of which a film 500 nm thick on a mirror, with no reflection at its front, absorbs 26.5. With only the radiative loss of a perfect absorber with that gap, a film's efficiency would be 30.9%. That is as uncertain as the absorption near the edge.", "The shift exceeds the gap that it corrects, so the strength of the absorption near the edge is uncertain. Where that absorption is strong, the index is uncertain too, even at long wavelengths. In a magnet one shift for all transitions is crude, and those within an ion's own shell, which colour many such crystals, are missing. With Pu, spin–orbit coupling could lower the edge by anything from almost nothing to about 1.2 eV, and no value from this spectrum is corrected for that. If p, d or f levels of Pu form a band edge, spin–orbit coupling mixes them, which can brighten a weak or forbidden transition, though not one that parity forbids, and can shrink the spread between polarisations. r²SCAN misplaces the f levels of Pu, so the transitions from or to them are unreliable.", "The remaining notes are on the crystal's structure and ground state.", "The crystal's relaxation began in space group Im-3m with 17 atoms in the primitive cell, and didn't keep that symmetry.", "The ground state's moments on plutonium are the spins alone, without the orbital moments that spin–orbit coupling brings. The real moments on plutonium, and their order, may be quite different, or they may vanish."]}, "run_times": {"this_property": ["HSE06 single point with band energies, 2 runs (17 atoms, 3×3×3 k-mesh, bands at 6 k-points, spin-polarised): 9.2 to 16 min each on 16 vCPUs.", "PBEsol+U single point, 6 runs (17 atoms, 2×2×2 k-mesh, spin-polarised): 33 s to 3.2 min each on 4 vCPUs (Intel Xeon), summing to 7.0 min.", "PBEsol+U search for the lowest filling of the orbitals (17 atoms, 2×2×2 k-mesh, spin-polarised, light settings): 11 min on 4 vCPUs (Intel Xeon).", "r²SCAN single point with independent-particle optics, 2 runs (17 atoms, 6×6×6 k-mesh, spin-polarised): 2.9 min (1 k-point for the optics, 69 empty bands) and 24 min (108 empty bands, k·p interpolation between the k-points) on 16 vCPUs (Intel Xeon).", "Together these used 15 vCPU-hours."]}}